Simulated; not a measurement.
{"formula": "CsNO3", "space_group": "P3_1", "property": "relaxed structure and ground state", "method": {"name": "HSEsol", "program": "dft", "in_general": "The crystal is relaxed with density functional theory in a plane-wave PAW code, using HSEsol, a hybrid of PBEsol with a quarter of exact exchange at short range, with spin. DFT starts from a learned potential's guess (PET-MAD or PET-OMat) where that lies near the starting structure, and from the starting structure too where the guess goes far. A few collinear magnetic orders are tried wherever a moment survives, and the relaxation keeps the starting symmetry unless such an order lowers it. All this is at 0 K, for perfectly ordered crystals, without zero-point energy, spin–orbit coupling, a Hubbard U or long-range dispersion forces. Here r²SCAN relaxes each crystal first and searches its magnetic orders. HSEsol then relaxes it again on a coarser k-mesh, and its energy is corrected to the usual mesh by the change that r²SCAN shows between the two. In HSE06, where we tested it, that leaves an error of about 2 meV per atom in an insulator, and up to 20 in a metal. Where both functionals give a crystal no moments and a gap of over 0.15 eV, and r²SCAN shows that the coarser mesh displaces its structure, that is corrected in the same way.", "caveats": ["HSEsol keeps HSE06's screening length, which HSE06's authors chose partly by its agreement with 13 solids' measured band gaps, and this crystal may have been among them."]}, "structure": {"cell": {"a": 10.801, "c": 7.648}, "sites": [["Cs", "3a", 0.099, 0.2207, 0], ["Cs", "3a", 0.1101, 0.5547, 0.3484], ["Cs", "3a", 0.4456, 0.2293, 0.3706], ["N", "3a", 0.0964, 0.8965, 0.1364], ["N", "3a", 0.1337, 0.5954, 0.8254], ["N", "3a", 0.4654, 0.2263, 0.9005], ["O", "3a", 0.0166, 0.2378, 0.4304], ["O", "3a", 0.068, 0.8161, 0.263], ["O", "3a", 0.0745, 0.4662, 0.7983], ["O", "3a", 0.1, 0.6444, 0.9515], ["O", "3a", 0.1102, 0.1074, 0.3795], ["O", "3a", 0.2296, 0.6798, 0.7247], ["O", "3a", 0.4197, 0.3072, 0.9386], ["O", "3a", 0.4217, 0.1484, 0.7709], ["O", "3a", 0.5579, 0.2234, -0.0049]], "relaxed_in": "HSEsol", "starting_structure": "a calculated one from the Materials Project", "before_relaxation": {"space_group": "P3_1", "cell": {"a": 10.846, "c": 7.681}, "sites": [["Cs", "3a", 0.099, 0.2217, 0], ["Cs", "3a", 0.1089, 0.5537, 0.3512], ["Cs", "3a", 0.4451, 0.2305, 0.3765], ["N", "3a", 0.0977, 0.8997, 0.1348], ["N", "3a", 0.136, 0.5983, 0.8257], ["N", "3a", 0.4677, 0.2278, 0.9083], ["O", "3a", 0.0091, 0.2324, 0.4275], ["O", "3a", 0.0718, 0.8179, 0.2624], ["O", "3a", 0.0745, 0.4668, 0.8003], ["O", "3a", 0.103, 0.6503, 0.9523], ["O", "3a", 0.1097, 0.1049, 0.3781], ["O", "3a", 0.2337, 0.6821, 0.7225], ["O", "3a", 0.4222, 0.3107, 0.9466], ["O", "3a", 0.4229, 0.1486, 0.7768], ["O", "3a", 0.561, 0.224, 0.0044]]}}, "values": {"volume_Å3_per_atom": 17.17, "density_g_per_cm3": 3.77, "formation_energy_eV_per_atom": -1.069, "band_gap_eV": 5.57, "least_direct_gap_eV": 5.59, "magnetic_order": "none"}, "notes_on_the_results": {"notes": ["Relaxed CsNO₃: space group P3_1, 45 atoms in the primitive cell, 17.17 Å³ per atom, 3.77 g/cm³", "Neighbours: Cs1 and Cs3 have 12 O at 3.10 to 3.56 Å [more O from 4.14 Å]. Cs2 has 11 O at 3.11 to 3.54 Å [1 more O at 3.73 Å]. N1, N2 and N3 have 3 O at 1.23 to 1.25 Å. O1, O2, O4, O5, O6, O7, O8 and O9 have 1 N at 1.23 to 1.25 Å and 4 Cs at 3.10 to 3.56 Å. O3 has 1 N at 1.23 Å and 3 Cs (1 at 3.12, 1 at 3.19 and 1 at 3.54 Å). The shortest Cs–N distance is 3.58 Å.", "Formation energy: −1.069 eV per atom, from bcc Cs (space group Im-3m), N₂ molecules and O₂ molecules.", "Magnetism: no moments.", "r²SCAN had relaxed the crystal to 17.56 Å³ per atom.", "Band gap (HSEsol): 5.57 eV, indirect, from Γ to L. The least direct gap is 5.59 eV, at L. The nitrate ion also absorbs light near 4.1 eV, by an excitation within the ion, which a band gap leaves out (in water at 303 nm: Holliman et al., 2017, Sci. Rep. 7, 11105). On this structure r²SCAN's gap is 4.13 eV, and its least direct gap is 4.14 eV."]}, "run_times": {"this_calculation": ["The learned potential PET-MAD, first guess at the structure, which DFT may not use (45 atoms): 22 s on 4 vCPUs (Intel Xeon).", "r²SCAN single point, 3 runs (45 atoms): from 12 s (12 k-points, spin-polarised) to 41 s (48 k-points) on 16 vCPUs, summing to 71 s.", "r²SCAN single point (45 atoms, 9 k-points): 15 s on 4 vCPUs (Intel Xeon).", "r²SCAN relaxation (45 atoms, 12 k-points, 5 steps): 23 s on 16 vCPUs (Intel Xeon).", "HSEsol relaxation (45 atoms, 9 k-points, 7 steps): 17 min on 16 vCPUs (AMD EPYC).", "r²SCAN single point with band energies, 2 runs (45 atoms, 12 k-points): 14 s (bands at 12 k-points) and 42 s (bands at 16 k-points) on 16 vCPUs.", "HSEsol single point with band energies (45 atoms, 9 k-points, bands at 1 k-point): 2.4 min on 16 vCPUs (AMD EPYC).", "Together these used 5.9 vCPU-hours."]}}